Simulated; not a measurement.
{"stack_from_the_bottom_up": "Ru(0001) | 7 atomic planes of Ta-terminated rock-salt TaN(111) | Ru(0001)", "subject": "The electrical resistance and the adhesion of a thin crystalline layer between two conductors, as at the floor of a via in a chip's wiring.", "series": ["Conductors on both sides of 7 atomic planes of Ta-terminated rock-salt TaN(111) (what changes is the conductor, and with it the match of the lattices)", "Ru(0001) | 7 atomic planes of Ta-terminated rock-salt TaN(111) | another conductor (what changes is that conductor, and with it the match of the lattices)", "Films of Ta-terminated rock-salt TaN(111) between two crystals of Ru(0001) (what changes is the film's thickness)", "Liners between two crystals of Ru(0001) (what changes is the liner, which is one sheet, a film of about 1 nm, or a few such films)"], "method": {"structure": "Plane-wave PAW r²SCAN in our DFT code, at 0 K, with a smooth cutoff centred on 510 eV and no spin–orbit coupling. The slab has 61 atoms and 25 Å², with vacuum beyond it and a dipole correction. Its crystals share one plane lattice, at which each bulk was relaxed along the normal. Each lead's outer planes keep that bulk's spacing, and the upper ones move as one block. The rest was relaxed with 28 k-points in the plane and 0.2 eV of Gaussian smearing, without spin.", "search": "The learned potentials PET-MAD-XS and PET-MAD proposed forms, in 495 relaxations and short anneals. Those varied each crystal's translation and twin, and the number of each lead's atoms at its face (by whole formula units), which come from or go to its bulk. 2 of 2 independent searches ended within 0.01 J/m² of PET-MAD's lowest. r²SCAN relaxed 3 forms, and the lowest that kept both leads' crystals whole is given. The faces, their terminations and orientation, and the repeat were chosen, and not searched. The interfaces were kept sharp, so mixing and reaction weren't tried. A separate search, which let N move, follows the structure.", "resistance": "Landauer transmission at zero bias between two semi-infinite perfect crystals, from plane-wave PAW DFT in our DFT code, in r²SCAN, PBEsol and LAK (the meta-GGA of Lebeda, Aschebrock and Kümmel), all on one structure. The junction's potential comes from a slab of 105 atoms, with about 15 Å or more of each crystal, k-points that span 38 Å or more, a Gaussian smearing of 0.1 eV and no search for lower electronic states. Each crystal's potential comes from a bulk run of its own. The plane waves fade out smoothly around 510 eV in r²SCAN, 480 eV in PBEsol and 570 eV in LAK. The conductance per area, G, is averaged over the electrons' energies at 300 K, with the atoms at rest, and is summed over 202 inequivalent k-points in r²SCAN, on a fixed mesh of 20×20. With G₁ and G₂ the perfect crystals' ballistic conductances, the specific resistance is 1/G − (1/G₁ + 1/G₂)/2, a formula that takes the arriving electrons' directions to be randomised. 1 fΩ m² is 10⁻¹⁵ Ω m².", "adhesion": "The work of adhesion parts two materials. A bare lead is left with a perfect, pure face, for which any atoms come from or go to its bulk, and a film stays on its other side. The stack has the same layers from both ends, so only its upper side was parted. Each half keeps the stack's plane lattice, and was shaken and relaxed by r²SCAN, with no search for reconstructions. The energies are single points with 66 k-points and 0.15 eV of smearing, extrapolated to none, each with a search for lower electronic states, which tries other magnetic orders in r²SCAN only. PBEsol and RPBE use r²SCAN's structures, scaled evenly to their own mean volume of the two leads."}, "checks_and_errors": {"resistance": "This method missed its lab check. On sharp joins of 27 pairs of elemental metals, the main method differed from the resistances measured in cold, mostly sputtered multilayers by a factor of 1.8 on average, with 16 too high, and several off by over threefold. A magnet counted by a quarter of the sum of its two spins' resistances. Without the 4 pairs that mix most in those samples the mean factor was 1.6. Where two pairs' measurements differ by over 75%, it ordered them rightly 83% of the time. Through a layer of h-BN it was many orders of magnitude under the one measurement, whose transferred sheet may not have been in clean contact. We found no usable measurement for a conducting liner, a residue or a compound's join. As a second code, SIESTA with TBtrans repeated 88 of our smaller junctions in PBEsol, on the same structures and by the same formula. Of those, 53 had a liner or residue, and 81 were drawn at random. It gave no result on 2 more. It hadn't finished 2 more. Our DFT code's whole resistance differed from SIESTA's by a median 1.9%, and by at most 17%.", "adhesion": "Works of adhesion missed our lab check, on 12 similar pairs, nearly all with Cu. Clean cells at 0 K differed from the measurements, most of which were made hot, by 99% of their size on average (10 too high).", "our_tests_of_these_stacks": "In 12 stacks, longer leads with refined k-points moved the resistance by under 4%, but by 9% through graphene. In eight, denser k-points moved the work by under 1%. Relaxing 4 Å more of each lead moved the work by up to 3%, and the resistance by up to 4% in six joins and by 5, 9 and 21% through three crystalline films. In 11 such stacks drawn at random, a search of twice the effort from another seed found a form over 0.01 J/m² lower once, by 0.08 J/m². The match matters more: Mo(001) | TiN(001) | Mo(001) had about three times the resistance and twice the adhesion with Mo[100] along TiN[110], atom for atom, as with their cube axes aligned, at 8:9 cells.", "limits": "The film has no vacancies or grain boundaries, and its atoms are at rest, so it lacks a real film's own resistivity, and its resistance needn't rise with its thickness. A real liner is often amorphous, off its formula or oxidised. A small repeat has no widely spaced misfit dislocations, and fixes the crystals' orientation and strain. The given work keeps TaN's Ta face ideal, both in the stack and bare, though the bare face is only a local minimum. "}, "layers_in_r²SCAN": {"lower Ru": {"crystal": "hcp", "surface_cells": 4, "principal_strains_in_the_plane_percent": [-0.1, -0.1], "strain_along_the_normal_percent": 0.1}, "TaN": {"crystal": "rock salt", "surface_cells": 3, "principal_strains_in_the_plane_percent": [0.3, 0.3], "height_from_its_lowest_atom_to_its_highest_A": 7.65, "mean_and_largest_distance_of_an_atom_from_its_crystal's_site_A": [0.13, 0.22], "least_angle_between_its_closest_rows_of_metal_atoms_and_those_of_the_crystal_below_deg": 30}, "upper Ru": {"crystal": "hcp", "surface_cells": 4, "principal_strains_in_the_plane_percent": [-0.1, -0.1], "strain_along_the_normal_percent": 0.1, "least_angle_between_its_closest_rows_of_metal_atoms_and_those_of_the_crystal_below_deg": 30}, "atoms_added_to_the_lower_and_the_upper_lead's_perfect_face": [0, 0]}, "resistance": {"by_method": {"r²SCAN": {"specific_resistance_fOhm_m2": 1.17, "conductance_per_fOhm_m2": 0.566, "perfect_crystal's_ballistic_conductance_per_fOhm_m2": 1.66, "percent_of_channels_reflected": 66.0, "change_in_the_resistance_on_every_other_k_point_percent": 0.6}, "PBEsol": {"specific_resistance_fOhm_m2": 1.12, "conductance_per_fOhm_m2": 0.5789, "perfect_crystal's_ballistic_conductance_per_fOhm_m2": 1.66, "percent_of_channels_reflected": 65.1, "change_in_the_resistance_on_every_other_k_point_percent": 0.3}, "LAK": {"specific_resistance_fOhm_m2": 1.2, "conductance_per_fOhm_m2": 0.5559, "perfect_crystal's_ballistic_conductance_per_fOhm_m2": 1.67, "percent_of_channels_reflected": 66.7, "change_in_the_resistance_on_every_other_k_point_percent": 0.7}}, "range_across_methods_as_percent_of_their_mean": 6.5, "what_it_adds_to_a_via_of_10_by_10_nm_in_r²SCAN_ohm": 11.7}, "adhesion": {"TaN | upper Ru": {"work_of_adhesion_J_m2": {"r²SCAN": 5.86, "PBEsol": 6.07, "RPBE": 5.08}, "work_functions_of_the_parted_faces_in_r²SCAN_eV": {"lower half": 4.91, "upper half": 4.96}}}, "with_copper_for_comparison": {"Cu(111) | 7 atomic planes of Ta-terminated rock-salt TaN(111) | Cu(111)": {"specific_resistance_fOhm_m2": {"r²SCAN": 2.15, "PBEsol": 2.08, "LAK": 2.22}, "least_work_of_adhesion_J_m2": {"r²SCAN": 4.02, "PBEsol": 4.27, "RPBE": 3.26}, "notes": ["These values are for the TaN's ideal Ta face. The lowest form that we found with N moved out from beneath such a face (2 N at the lower face and 2 N at the upper face, where each plane has 9 sites) is 0.63 J/m² lower in r²SCAN (8% of the two interfaces' summed works). Its resistance in fΩ m² is 3.26 in r²SCAN, 3.02 in PBEsol and 3.39 in LAK. Parting that form where it has such N takes 3.08 and 3.06 J/m² in r²SCAN, counted to bare TaN that keeps the moved N, and not to the ideal bare face, which mostly lies higher. That form also has the other twin and another number of atoms at a conductor's face."]}}, "bonds_and_charges_in_r²SCAN": {"lower Ru | TaN": {"spacing_of_the_two_first_layers_A": 2.21, "their_ranges_of_heights_A": [0.02, 0.02], "pairs_of_the_two_materials": {"Ru-N": {"shortest_A": 3.63}, "Ru-Ta": {"shortest_A": 2.45, "within_3.48_A": {"per_nm2": 47.5, "mean_A": 2.9}}}, "atoms_at_the_interface": {"lower Ru": {"Ru": {"atoms": 4, "mean_bader_charge_e": -0.37}}, "TaN": {"Ta": {"atoms": 3, "mean_bader_charge_e": 1.4}}}}, "TaN | upper Ru": {"spacing_of_the_two_first_layers_A": 2.21, "their_ranges_of_heights_A": [0.02, 0.02], "pairs_of_the_two_materials": {"N-Ru": {"shortest_A": 3.63}, "Ta-Ru": {"shortest_A": 2.45, "within_3.48_A": {"per_nm2": 47.5, "mean_A": 2.91}}}, "atoms_at_the_interface": {"TaN": {"Ta": {"atoms": 3, "mean_bader_charge_e": 1.39}}, "upper Ru": {"Ru": {"atoms": 4, "mean_bader_charge_e": -0.37}}}}, "the leads' deeper relaxed planes": {"lower Ru": {"Ru": {"atoms": 8, "mean_bader_charge_e": 0.0}}, "upper Ru": {"Ru": {"atoms": 8, "mean_bader_charge_e": 0.0}}}, "net_bader_charge_e_per_nm2": {"lower Ru": -5.9, "TaN": 11.7, "upper Ru": -5.8}}, "notes": ["These values are for the TaN's ideal Ta face. The lowest form that we found with N moved out from beneath such a face (1 N at the lower face, where each plane has 3 sites) is 0.23 J/m² higher in r²SCAN (4% of that interface's work). So small a repeat can't show whether a smaller share would gain."], "structure": {"about": "The relaxed slab. Its first 8 atoms and its next 8 are perfect crystal, which the lower and the upper lead continue.", "cell_A": [[5.4007, 0.0, 0.0], [-2.7003, 4.6771, 0.0], [0.0, 0.0, 43.0]], "atoms_A": [["Ru", 0.0, 0.0, 8.633], ["Ru", -1.35, 2.339, 8.633], ["Ru", 2.7, 0.0, 8.633], ["Ru", 1.35, 2.339, 8.633], ["Ru", -1.35, 3.898, 6.5], ["Ru", 0.0, 1.559, 6.5], ["Ru", 1.35, 3.898, 6.5], ["Ru", 2.7, 1.559, 6.5], ["Ru", 2.36, 0.804, 33.508], ["Ru", 1.01, 3.143, 33.508], ["Ru", -0.34, 0.804, 33.508], ["Ru", -1.69, 3.143, 33.508], ["Ru", 1.01, 1.584, 35.64], ["Ru", -0.34, 3.922, 35.64], ["Ru", 3.711, 1.584, 35.64], ["Ru", 2.36, 3.922, 35.64], ["Ru", -1.39, 4.023, 15.04], ["Ru", -0.004, 1.564, 15.05], ["Ru", 1.27, 3.809, 15.035], ["Ru", 2.831, 1.535, 15.05], ["Ru", 5.366, -0.001, 12.877], ["Ru", -1.337, 2.373, 12.871], ["Ru", 2.701, 0.003, 12.881], ["Ru", 1.371, 2.313, 12.876], ["Ru", -1.355, 3.908, 10.756], ["Ru", 0.001, 1.561, 10.771], ["Ru", 1.348, 3.892, 10.754], ["Ru", 2.71, 1.562, 10.756], ["Ta", 4.524, 0.058, 17.252], ["Ta", 1.74, 1.55, 17.242], ["Ta", -0.891, 3.066, 17.26], ["N", 0.051, 1.596, 18.683], ["N", 2.642, 3.127, 18.386], ["N", 0.016, 4.654, 18.561], ["Ta", -1.857, 4.558, 19.775], ["Ta", 3.553, 1.673, 19.738], ["Ta", 1.048, 3.135, 19.915], ["N", 1.855, 1.366, 21.064], ["N", -0.85, 3.104, 21.065], ["N", 4.546, 0.227, 21.068], ["Ta", 0.157, 4.558, 22.378], ["Ta", 0.152, 1.679, 22.389], ["Ta", 2.652, 3.132, 22.22], ["N", 3.657, 1.602, 23.452], ["N", 1.061, 3.12, 23.771], ["N", -1.719, 4.652, 23.551], ["Ta", 4.602, 0.067, 24.879], ["Ta", 1.965, 1.526, 24.896], ["Ta", -0.815, 3.079, 24.88], ["Ru", 0.879, 1.611, 27.089], ["Ru", -0.268, 4.007, 27.098], ["Ru", 3.711, 1.574, 27.086], ["Ru", 2.398, 3.807, 27.104], ["Ru", 2.34, 0.831, 29.269], ["Ru", 1.012, 3.14, 29.252], ["Ru", -0.354, 0.769, 29.263], ["Ru", -1.656, 3.14, 29.266], ["Ru", 1.001, 1.581, 31.382], ["Ru", -0.336, 3.927, 31.384], ["Ru", 3.711, 1.58, 31.371], ["Ru", 2.365, 3.911, 31.387]]}, "forms_with_N_moved_into_an_interface": {"method": "A separate search moved N from the plane just beneath either Ta face into the interface, and left vacancies. An N counts as moved if it ends beyond the outer Ta plane's mean height. In 225 relaxations, the learned potentials PET-MAD-XS and PET-MAD varied how many moved, their places and the crystals' translation. r²SCAN relaxed their lowest form for 2 counts of moved N. The share between the two faces is the potentials' choice, and an energy covers both. N wasn't taken from deeper planes or dissolved in a neighbour, so a lower form may well exist, and no barrier was calculated. The single points, transmissions and partings are made as for the given form, and the last two only where this one is lower.", "r²SCAN_energy_over_the_lowest_ideal_form_on_the_relaxations'_k_points_J_m2": {"1 N at the lower face and 0 at the upper": 0.23, "1 N at the lower face and 1 at the upper": 0.33}, "the_lowest": {"form": "At lower Ru | TaN, 1 N, for a plane's 3, lies 1.1 Å beyond the mean height of the TaN's outer Ta plane, and 2.1 Å from the nearest atom (Ru) of the other material.", "single_point_energy_over_the_given_form_J_m2": {"r²SCAN": 0.23, "PBEsol": 0.27, "RPBE": 0.24}}}, "run_times": ["r²SCAN relaxation of a bulk crystal, in our DFT code, 2 runs (2 atoms): 6 to 8 s each on 8 vCPUs (AMD EPYC).", "r²SCAN relaxation of the bulk crystals on their common plane lattice, in our DFT code (2 atoms): 24 s on 8 vCPUs (AMD EPYC).", "search for the stack's forms with the learned potentials PET-MAD-XS and PET-MAD, 2 runs (61 atoms): 213 to 545 s each on 16 vCPUs (Intel Xeon).", "r²SCAN relaxation of the stack, in our DFT code, 3 runs (61 atoms): 276 to 1,082 s each on 16 vCPUs (AMD EPYC).", "r²SCAN single point, in our DFT code, 2 runs (41 to 61 atoms): 30 to 54 s each on one H200.", "r²SCAN relaxation of one of the parted halves, in our DFT code (41 atoms): 14 s on one H200.", "PBEsol relaxation of a bulk crystal, in our DFT code (2 atoms): 10 s on 8 vCPUs (AMD EPYC).", "PBEsol single point, in our DFT code, 2 runs (41 to 61 atoms): 19 to 29 s each on one H200.", "RPBE relaxation of a bulk crystal, in our DFT code (2 atoms): 10 s on 8 vCPUs (AMD EPYC).", "RPBE single point, in our DFT code, 2 runs (41 to 61 atoms): 20 to 27 s each on one H200.", "r²SCAN relaxation of one of the parted halves, in our DFT code (20 atoms): 32 s on 16 vCPUs (AMD EPYC).", "r²SCAN single point, in our DFT code, 2 runs (20 to 61 atoms): 171 to 1,223 s each on 16 vCPUs (AMD EPYC).", "PBEsol single point, in our DFT code, 2 runs (20 to 61 atoms): 74 to 612 s each on 16 vCPUs (AMD EPYC, Intel Xeon).", "RPBE single point, in our DFT code, 2 runs (20 to 61 atoms): 93 to 838 s each on 16 vCPUs (AMD EPYC, Intel Xeon).", "r²SCAN transmission in our DFT code (105 atoms): 57 s on one H200.", "PBEsol transmission in our DFT code (105 atoms): 52 s on one H200.", "LAK transmission in our DFT code (105 atoms): 63 s on one H200.", "search for forms with N moved into an interface with the learned potentials PET-MAD-XS and PET-MAD (61 atoms): 129 s on 16 vCPUs (Intel Xeon).", "r²SCAN relaxation of the stack, in our DFT code, 2 runs (61 atoms): 24 to 35 s each on one H100."]}